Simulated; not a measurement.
{"formula": "Rb2CuFeCl6", "space_group": "Fm-3m", "property": "magnetic ordering temperature, exchange couplings and magnons", "method": {"name": "r²SCAN+U (U = 2.5 eV on Fe) fit to collinear orders' energies, with a classical Monte Carlo", "program": "The DFT code and UppASD 6.0.2", "known_error": "On oxides and fluorides with a U it was mostly too low, and came within a quarter of the measured ordering temperature for 7 of 9 in our first test but only 1 of 11 in a second, where it gave 0.1 to 2 times the measured one, and it was far too high for a ferromagnetic iodide."}, "notes": ["The couplings are from the energies of collinear orders, with the relaxed crystal held. 8 runs were made, in cells of up to 40 atoms. The k-meshes have 18 to 49 points. The order's distortion, which is averaged out of the structure, is left out of these runs too. It lowers the calculated order, so the model can understate that order's stability and its ordering temperature.", "The Curie–Weiss temperature is much rougher than an ordering temperature, and can have the wrong sign where couplings compete.", "A coupling's neighbours are the number of such pairs that an atom of its first site has, on average.", "With the same couplings, quantum spins S would have mean-field and Curie–Weiss temperatures (S + 1)/S times as large as these classical ones.", "With a U the couplings and magnons may still be too strong. Classical spins order too low, which can hide that in the temperature.", "The remaining notes are on the crystal's structure and ground state.", "r²SCAN binds monovalent Cu in halides too weakly against divalent Cu and the metal, by 0.3 to 0.5 eV for each Cu atom in our tests against measurement. So it makes the real CuCl, CuBr and CuI unstable, and halides with less Cu too stable.", "In our tests on five chlorides and bromides, the gap in r²SCAN with a U was up to 1.5 eV too narrow.", "r²SCAN+U can choose the wrong magnetic order, or give one to a crystal that really has none."], "caution": "Some of these results are doubtful; see the notes after them.", "values": {"neel_temperature_K": null, "mean_field_temperature_K": 112, "curie_weiss_temperature_K": -336, "model_keeps_the_order": true, "magnon_bandwidth_meV": 23, "fastest_magnon_speed_km_per_s": 17, "mean_spins_with_what_they_induce_μB": {"Fe": 5.0}, "chief_couplings": [{"pair": "Fe–Fe", "distance_Å": 6.98, "neighbours": 12, "spins": "67% opposed", "J_meV": -7.24}]}, "structure": {"cell": {"a": 9.869}, "sites": [["Rb", "8c", 0.25, 0.25, 0.25], ["Cu", "4a", 0, 0, 0], ["Fe", "4b", 0.5, 0.5, 0.5], ["Cl", "24e", 0.2533, 0, 0]], "relaxed_in": "r²SCAN+U (U = 2.5 eV on Fe)", "starting_structure": "a calculated one from the Open Quantum Materials Database"}, "ground_state": {"method": "r²SCAN+U", "program": "dft", "energy_above_hull_meV_per_atom": 28, "magnetic_order": "antiferromagnetic"}, "notes_on_the_results": {"notes": ["They are fitted to E = −Σ J e·e over pairs of unit vectors, so a positive J favours parallel spins. There is 1 coupling, out to 7.0 Å, which takes in those of longer bonds. The fit misses the energies by 1.3 meV per spin, where those energies span 59 meV per spin. So large a misfit could hide weak couplings that matter, so the results are rough.", "All of one atom's couplings add up to: Fe +29.0 meV. In such a sum each counts as positive where it favours this order. In the model, parallel spins lie 58 meV per spin above this order, with the structure held.", "In the model this order is stable against every small turn, so no spiral, canting or other order lies lower.", "In a classical Monte Carlo (UppASD) it orders at 37 K, against 112 K in mean field. In two directions or three the order has next to no stiffness against a slow twist, since its couplings are weak there, or cancel. The Monte Carlo's figure then rests on what little holds the order together, and on the shape of the sample that was simulated, so it isn't given as a value. Whether and where the real crystal orders would also depend on quantum fluctuations and on the anisotropy, which is left out.", "The magnons are from linear spin-wave theory without anisotropy. The long waves' speed in the slowest direction couldn't be settled.", "The remaining notes are on the crystal's structure and ground state.", "In its magnetic order, a distortion strains the crystal by up to 2.1% and shifts atoms by up to 0.09 Å, which is averaged out in the structure that is given."]}, "run_times": {"this_property": ["r²SCAN+U single point, 4 runs (20 atoms, spin-polarised): from 29 s (36 k-points) to 39 s (49 k-points) on 4 vCPUs (Intel Xeon), summing to 2.3 min.", "r²SCAN+U single point, 4 runs (40 atoms, spin-polarised): from 17 s to 40 s (both of those: 18 k-points) on 16 vCPUs (Intel Xeon), summing to 2.2 min.", "UppASD, classical Heisenberg Monte Carlo temperature scan with the model's ground state and spin waves (2 spins and 12 couplings per cell, supercells of some thousands of spins): 14 s on 16 vCPUs (Intel Xeon).", "Together these used 49 vCPU-minutes."]}}